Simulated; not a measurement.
{"formula": "C12H13FO4", "space_group": "P2_1", "property": "effective masses", "method": {"name": "r²SCAN+rVV10 without spin–orbit coupling or phonons, as the bare bands' conductivity masses, averaged over each edge's carriers at 300 K", "program": "The DFT code and BoltzTraP2 26.3.1"}, "notes": ["A carrier's mass is the harmonic mean over directions.", "The distance to the next band is the least at one k-point, among the states within 0.1 eV of the edge.", "Values are capped at 50 mₑ. A heavier mass is only rough, and the interpolation's noise can make it far too light.", "Coordinates of k are in the reciprocal axes of the conventional cell.", "The remaining notes are on the crystal's structure and ground state.", "In a crystal of molecules, the gap in r²SCAN+rVV10 was typically 35 to 45% narrower than by G₀W₀ in our tests."], "caution": "Some of these results are doubtful; see the notes after them.", "values": {"electron_mass_mₑ": 7.4, "electron_masses_by_direction_mₑ": {"along b": 3.1, "along a": 12, "normal to the ab plane": "over 50"}, "electron_density_of_states_mass_mₑ": 8.0, "effective_density_of_conduction_states_at_300_K_per_cm3": 5.7e+20, "conduction_bottom_at": "zone-boundary point k = (0, 0, 0.5)", "distance_to_the_next_conduction_band_eV": 0.0, "hole_mass_mₑ": 9.4, "hole_masses_by_direction_mₑ": {"along b": 3.3, "at 6° from a": "over 50", "at 6° from the normal to the ab plane": "over 50"}, "hole_density_of_states_mass_mₑ": 11, "effective_density_of_valence_states_at_300_K_per_cm3": 9.6e+20, "valence_top_at": "near k = (0.11, 0, −0.21)", "distance_to_the_next_valence_band_eV": 0.0}, "structure": {"cell": {"a": 4.92, "b": 10.315, "c": 10.845, "beta": 102.5}, "sites": [["C", "2a", 0.014, 0, 0.4333], ["C", "2a", 0.0368, 0.3051, 0.9617], ["C", "2a", 0.0542, 0.5895, 0.7873], ["C", "2a", 0.1126, 0.7023, 0.9808], ["C", "2a", 0.1566, 0.6022, 0.5198], ["C", "2a", 0.155, 0.0539, 0.3336], ["C", "2a", 0.2846, 0.4482, 0.3602], ["C", "2a", 0.2974, 0.5711, 0.4158], ["C", "2a", 0.4293, 0.4228, 0.2662], ["C", "2a", 0.4538, 0.669, 0.3748], ["C", "2a", 0.4035, 0.1457, 0.7198], ["C", "2a", 0.4186, 0.0224, 0.7718], ["H", "2a", -0.0577, 0.8938, -0.0175], ["H", "2a", -0.0813, 0.3275, 0.8668], ["H", "2a", 0.12, 0.4181, 0.6045], ["H", "2a", 0.1416, 0.6133, 0.0366], ["H", "2a", 0.1713, 0.9602, 0.5109], ["H", "2a", 0.1616, 0.3714, 0.3895], ["H", "2a", 0.2442, 0.2724, -0.0447], ["H", "2a", 0.2727, 0.1416, 0.3685], ["H", "2a", 0.3154, 0.7347, 0.9677], ["H", "2a", 0.2819, 0.2205, 0.7529], ["H", "2a", 0.4254, 0.328, 0.2232], ["H", "2a", 0.4587, 0.7643, 0.417], ["H", "2a", 0.461, 0.9946, 0.2556], ["O", "2a", 0.0575, 0.1708, 0.1429], ["O", "2a", 0.1802, 0.7101, 0.5687], ["O", "2a", 0.2868, 0.5443, 0.8219], ["O", "2a", 0.3332, 0.9567, 0.3036], ["F", "2a", 0.2806, 0.9986, 0.8639]], "relaxed_in": "r²SCAN+rVV10", "starting_structure": "a measured one from the Crystallography Open Database"}, "ground_state": {"method": "r²SCAN+rVV10", "program": "dft", "energy_above_hull_meV_per_atom": 211, "magnetic_order": "none"}, "notes_on_the_results": {"notes": ["The conduction band comes within 0.02 eV of its bottom at Γ too.", "Electrons, whose edge lies at the zone-boundary point k = (0, 0, 0.5): 3.12 mₑ along b, 12.4 along a and over 500 normal to the ab plane, with a harmonic mean of 7.43. Their band comes within 0.02 eV of that edge at Γ, where the gap counts as direct. Their density-of-states mass, with all bands and valleys, is 8.00 mₑ. At the edge's own wavevector, the next band lies 0.16 eV higher. Among the states within 0.1 eV of the edge, that vertical distance falls to zero.", "The valence band comes within 0.02 eV of its top at Γ too.", "Holes, whose edge lies at a point near k = (0.11, 0, −0.21): 3.33 mₑ along b, 70 at 6° from a and 210 at 6° from the normal to the ab plane, with a harmonic mean of 9.38. Their band comes within 0.02 eV of that edge at Γ, where the gap counts as direct. Their density-of-states mass, with all bands and valleys, is 11.3 mₑ. At the edge's own wavevector, the next band lies 0.16 eV lower. Among the states within 0.1 eV of the edge, that vertical distance falls to zero.", "HSE06 puts the valence top at zone-boundary point k = (0.5, 0, 0), so the holes' masses may differ from these.", "The remaining notes are on the crystal's structure and ground state.", "Its volume ends 11% smaller than in the measured structure from which it began. The calculation leaves out thermal and zero-point expansion."], "on_the_method": {"known_error": "We have no test on crystals of molecules or on bands as narrow as its electrons' and holes', whose masses depend strongly on the functional, and whose real carriers often hop as small polarons."}}, "run_times": {"this_property": ["r²SCAN+rVV10 single point with band energies, 6 runs (60 atoms, 20 k-points): from 7 s (bands at 2 k-points) to 2.6 min (bands at 320 k-points) on 16 vCPUs, summing to 6.5 min.", "BoltzTraP2, band interpolation and Boltzmann transport (60 atoms, 8 bands, 409 irreducible k-points): 7 s on 4 vCPUs (AMD EPYC).", "Together these used 1.8 vCPU-hours."]}}